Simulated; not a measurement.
{"formula": "Ca3Mn2Si3O12", "space_group": "I4_1/a", "property": "Bader charges", "method": {"name": "r²SCAN+U (U = 1.7 eV on Mn), with Bader's analysis of the density", "program": "our DFT code", "known_error": "In our tests on over 100 crystals, our DFT code's and VASP's mean charges of an element differed by 0.01 e in the median, and by about 0.3 e at most, in perchlorates, where our DFT code's match a calculation with all the electrons."}, "notes": ["Sites are numbered by element in the order of the structure's list, and are given only where an element's atoms differ by 0.05 e or more.", "A Bader charge is not an oxidation state: in a salt it's usually smaller, and in an alloy it also counts how the atoms share the space.", "Our own script averages the atoms' charges, and gives any maximum of the density on a bond between two like atoms of a non-metal or metalloid to those atoms.", "The remaining notes are on the crystal's structure and ground state.", "In our tests on oxides, the gap in r²SCAN with a U missed measured ones by 0.5 eV on average, and was about as often too wide as too narrow.", "r²SCAN+U can choose the wrong magnetic order, or give one to a crystal that really has none.", "With a U, an order of the d orbitals can distort a crystal far more than it really does."], "structure": {"origin_choice": 2, "cell": {"a": 12.058, "c": 12.099}, "sites": [["Ca", "8e", 0, 0.25, 0.3726], ["Ca", "16f", 0.1251, 0.0025, 0.7502], ["Mn", "8c", 0, 0, 0], ["Mn", "8d", 0, 0, 0.5], ["Si", "4a", 0, 0.25, 0.125], ["Si", "4b", 0, 0.25, 0.625], ["Si", "16f", 0.1251, 0.4959, 0.7588], ["O", "16f", 0.0377, 0.4478, 0.8534], ["O", "16f", 0.0411, 0.0469, 0.3337], ["O", "16f", 0.0447, 0.1528, 0.0407], ["O", "16f", 0.0501, 0.3434, 0.5386], ["O", "16f", 0.1472, 0.0424, 0.5418], ["O", "16f", 0.1658, 0.4638, 0.0583]], "relaxed_in": "r²SCAN+U (U = 1.7 eV on Mn)", "starting_structure": "a calculated one from the Materials Project"}, "values": {"mean_charges_e": {"Ca": 1.62, "Mn": 1.91, "Si": 3.3, "O": -1.55}, "charges_of_unlike_sites_e": {"O1": -1.51, "O2": -1.58, "O3": -1.53, "O4": -1.55, "O5": -1.5, "O6": -1.59}, "mean_basin_volumes_Å3": {"Ca": 11.1, "Mn": 7.8, "Si": 2.9, "O": 13.5}}, "ground_state": {"method": "r²SCAN+U", "program": "our DFT code", "energy_above_hull_meV_per_atom": 5, "magnetic_order": "antiferromagnetic"}, "notes_on_the_results": {"notes": ["The remaining notes are on the crystal's structure and ground state.", "The crystal's relaxation began in space group Ia-3d with 80 atoms in the primitive cell, and didn't keep that symmetry."]}, "run_times": {"this_property": ["Our DFT code, r²SCAN+U single point with Bader charges (80 atoms, 45 k-points, spin-polarised): 5.9 min on 16 vCPUs (AMD EPYC)."]}}